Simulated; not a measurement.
{"formula": "Zr2CoRu5B2", "space_group": "P4/mbm", "property": "Mössbauer parameters", "of": {"nucleus": "99Ru"}, "method": {"name": "r²SCAN", "program": "dft", "known_error": "In our tests its isomer shifts missed 11 measured ones by 0.06 mm/s on average, of a range of 1.9."}, "notes": ["The parameters are for atoms at rest. Velocities are for the γ ray of 89.4 keV. The coupling is eQVzz, for the excited level's tabulated quadrupole moment Q of +231 mb (Stone, IAEA, INDC(NDS)-0833, 2021). A site's number counts its element's sites in the structure's order.", "The hyperfine field rests on the calculated magnetic order, leaves out its orbital and dipolar parts, which can be as large, and isn't given as a value. In our tests on two oxides, with parallel spins, it was 0.9 and 2.9 times the measured one.", "The isomer shift is against Ru metal, from the density at the nucleus by a straight line that is fitted to the measured shifts of 11 sites. Four of those are complex ions, which we calculated in salts of our own choice. We haven't compared this nucleus's calculated couplings with measured ones.", "The gradients are those of the magnetic state, whose order, uneven filling of the orbitals or slight distortion can give a site a gradient or an asymmetry that the structure's symmetry forbids.", "The remaining notes are on the crystal's structure and ground state.", "r²SCAN can give a metal moments that are too large, or that the real one lacks, and can choose the wrong order."], "values": {"sites": {"Ru1": {"isomer_shift_mm_per_s": -0.09, "quadrupole_coupling_mm_per_s": -0.59, "Vzz_1e21_V_per_m2": -7.68, "asymmetry": 0.1, "Vzz_axis": "at right angles to c", "contact_hyperfine_field_T": null}, "Ru2": {"isomer_shift_mm_per_s": -0.18, "quadrupole_coupling_mm_per_s": -0.13, "Vzz_1e21_V_per_m2": -1.7, "asymmetry": 0.73, "Vzz_axis": "at right angles to c", "contact_hyperfine_field_T": null}}, "mean_isomer_shift_mm_per_s": -0.16}, "structure": {"cell": {"a": 9.276, "c": 3.063}, "sites": [["Zr", "4g", 0.1755, 0.6755, 0], ["Co", "2a", 0, 0, 0], ["Ru", "2c", 0, 0.5, 0.5], ["Ru", "8j", 0.0714, 0.2136, 0.5], ["B", "4g", 0.3755, 0.8755, 0]], "relaxed_in": "r²SCAN", "starting_structure": "a calculated one from the Alexandria database"}, "ground_state": {"method": "r²SCAN", "program": "dft", "energy_above_hull_meV_per_atom": 0, "magnetic_order": "ferromagnetic"}, "notes_on_the_results": {"notes": ["At Ru1 the calculation gives a contact hyperfine field of −3.9 T, counted as positive along the crystal's net spin moment.", "At Ru2 the calculation gives a contact hyperfine field of −14.8 T, counted as positive along the crystal's net spin moment.", "By Löwdin's projections, Ru1's d orbitals hold 7.26 electrons, and dxy + dx²−y² − (dxz + dyz)/2 − dz² is +0.16, with z along the axis of Vzz; Ru2's d orbitals hold 7.34 electrons, and dxy + dx²−y² − (dxz + dyz)/2 − dz² is +0.05, with z along the axis of Vzz. These counts move charge from anions to cations, so they compare only between sites with like neighbours, and to about 0.03 electron. A positive imbalance makes Vzz more positive, but uneven p orbitals, which aren't counted, often outweigh it."]}, "run_times": {"this_property": ["r²SCAN single point with electric field gradients, 2 runs (20 atoms, spin-polarised): 80 s (324 k-points) and 93 s (700 k-points) on 16 vCPUs (Intel Xeon).", "r²SCAN single point (20 atoms, 324 k-points, spin-polarised): 73 s on 16 vCPUs (Intel Xeon).", "Together these used 66 vCPU-minutes."]}}